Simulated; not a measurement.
{"formula": "GaP", "crystal": "GaP", "space_group": "F-43m", "property": "how much a point defect lowers the lattice thermal conductivity", "of": {"defect": "a vacancy on Ga's site", "site": "4a (0, 0, 0)", "charge": -3, "unpaired_electrons": 0, "masses_amu": {"Ga": 69.7}, "1e20_per_cm3_as_percent_of_the_atoms": 0.2}, "series": ["Defects on Ga's site in GaP, at a charge of −3, as scatterers of heat", "A vacancy on Ga's site in GaP, at each charge, as a scatterer of heat", "A vacancy on Ga's site in different crystals, at a charge of −3, as a scatterer of heat"], "method": {"programs": "VASP 6.6.1 for the forces, phono3py 4.13 for three-phonon scattering and the Boltzmann equation, FourPhonon 1.3 for four-phonon scattering, and our own scripts for the sum over the three lowest branches, isotope scattering (by Tamura's formula), relaxations, force constants and T-matrix", "steps": ["The defect was relaxed in r²SCAN from only 3 starting structures, which ended within 0.01 eV of each other, and the lowest was kept, so a lower structure may have been missed. Its charge and spin were chosen to give a closed shell, and we haven't checked that this charge is the stable one at any Fermi level.", "It was relaxed in r²SCAN in supercells of 64 and 216 sites, and from r²SCAN's structure in HSE06 and in PBEsol in 64, each at that method's own lattice constants, in a uniform background charge. Since one k-point can distort a defect in the small supercell, r²SCAN relaxed it there with 4 symmetric ones, and the force that one alone then leaves was taken out of the other two methods' relaxations. Its distances and stretching constants are given for the large supercell in r²SCAN, and for the small one in the other two.", "In each of those, force constants were calculated for the first neighbours of the vacant site, and for any far-moved or spin-bearing atoms and their neighbours, by moves of ±0.02 Å, with symmetry used for equivalent atoms. In r²SCAN's small supercell that was done for the nearest 16 atoms, out to about the second neighbours, and every method takes the outer ones' part from there. HSE06 and PBEsol take the change from the small supercell to the large one from r²SCAN. Further out, to about 11 Å, the change in the force constants comes from the defect's strain and the pure crystal's third-order constants.", "Each phonon's rate of scattering is the T-matrix's, which holds to all orders for one defect in an endless crystal (after Mingo and others, 2010). It's averaged over the defect's orientations, multiplied by the concentration, and added to the phonon's other rates. A rate that is given for a frequency is a weighted mean over the phonons within about 12% of it, each scaled to it as the fourth power (or within about 20% and as the square, for the pure crystal's). So near a sharp resonance it can be far from the rate at that very frequency. Mass and bonds interfere, so their separate parts don't add up to the whole. A resonance here is a frequency at which one scattering channel's phase shift rises through an odd multiple of π/2, where that channel scatters as strongly as it can. It may be sharp or very broad, and is counted only if the shift goes on by at least 0.1π before it falls back. The shifts are found with the crystal's spectrum smoothed over about 0.2% of its highest frequency, so a resonance that needs a sharper feature of that spectrum, such as a flat band's edge, isn't counted. In 200 tests on coarser grids of frequencies and wavevectors, 96% gave the same result within 3%. In the others the lowest resonance moved by up to 60%, or was found on only one grid.", "The pure crystal was relaxed in each method, at 0 K and with no thermal expansion. HSE06's was relaxed in r²SCAN with the hybrid's change in the forces and stress added, as found in a supercell of 64 atoms.", "Its harmonic force constants come from moving each atom by ±0.02 Å, in r²SCAN in a supercell of 216 atoms. HSE06's and PBEsol's are those, plus the method's own difference from r²SCAN in 64 atoms. Each supercell has one k-point, away from Γ, and a cutoff of 420 eV. The host's Ga has its d shell in the PAW core. The dipoles' long-range part has VASP's Born charges in PBEsol, and the electronic permittivity in r²SCAN from our DFT code. It's multiplied by 1.02 in HSE06 and 0.89 in PBEsol, as fitted to their distant force constants.", "Its third- and fourth-order constants were fitted to the forces in small, randomly shaken supercells, in r²SCAN and in PBEsol. HSE06 has no fit of its own. It takes r²SCAN's, with the third order multiplied by 1.01, the ratio of the two methods' cubic forces in one shaken supercell.", "The conductivity is the lattice's alone, with three-phonon, four-phonon and natural isotope scattering, and is a mean over directions unless one is named. Relaxation times were summed over a mesh of 29,791 wavevectors, except in the three lowest branches, which our own script summed over 6,000 distinct ones that crowd towards Γ. There the three- and four-phonon rates are interpolated, with the three-phonon ones near Γ calculated on meshes two and four times as fine. For longer waves than were calculated, both are taken to fall as the square of the frequency. What the full solution of the Boltzmann equation adds to the relaxation times' result was taken from a mesh of 9,261 wavevectors, and the tunnelling between branches was added."], "known_error": "This method missed our pass mark against measurements at 300 K. For 11 impurities that give few free carriers, r²SCAN's added thermal resistivity is typically off by a factor of 1.6, either way, where the mark was 1.5. The worst three are off by 2.5 to 3, and the conductivity itself typically by 22%. Of 21 pairs of their samples that differ clearly, 15 are in the right order. A twelfth impurity gave no result. It's much worse for dopants that give free carriers. For five in Si, 3C-SiC and GaN, the measured added resistivity is typically four times r²SCAN's, and can be far more, probably because the carriers' own scattering is left out. So these values aren't those of a crystal with that many free carriers. The change in the force constants is cut off beyond the nearest atoms, in every method alike. Against r²SCAN's own forces for a frozen sound wave, on ten dopants, that put the bonds' part of the scattering off by about 10% in the middle of the acoustic band, and by a typical factor of 1.5 (2.7 at worst) at the lowest frequencies tested, either way. Against published calculations of 12 defects, r²SCAN's added resistivity is within 40% for nine. For three shallow dopants it's about two to four times smaller than theirs, which we haven't explained."}, "results": {"r²SCAN": {"mean_conductivity_at_300_K_without_free_carriers_W_per_m_K": {"pure": 103, "1e17 per cm³": 102, "1e18 per cm³": 98.2, "1e19 per cm³": 73.7, "1e20 per cm³": 32.5, "1e21 per cm³": 11.9}, "defects_per_cm3_that_lower_it_by": {"a tenth": 2.5e+18, "half": 3.2e+19}, "with_1e20_defects_per_cm3": {"fall_at_300_K_percent": 68, "added_thermal_resistivity_at_300_K_m_K_per_kW": 21, "other_conductivities_W_per_m_K": {"at 200 K": {"pure": 173, "with_defects": 44.7}, "at 400 K": {"pure": 71.1, "with_defects": 26.3}, "at 600 K": {"pure": 42.1, "with_defects": 19.7}, "with boundaries that limit free paths to 20 nm, at 300 K": {"pure": 8.03, "with_defects": 5.4}, "with boundaries that limit free paths to 100 nm, at 300 K": {"pure": 22.3, "with_defects": 10.3}, "with boundaries that limit free paths to 1000 nm, at 300 K": {"pure": 58.9, "with_defects": 18.5}}, "below_which_half_of_the_heat_is_carried_by_relaxation_times_at_300_K": {"frequency_THz": {"pure": 2.1}, "free_path_nm": {"pure": 770}}, "mean_scattering_rates_of_phonons_at_300_K_per_ns": {"0.5 THz": {"by_the_defects": 0.057, "in_the_pure_crystal": 0.77}, "1 THz": {"by_the_defects": 0.98, "in_the_pure_crystal": 5.0}, "1.5 THz": {"by_the_defects": 5.8, "in_the_pure_crystal": 3.6}, "2 THz": {"by_the_defects": 24, "in_the_pure_crystal": 3.9}, "3 THz": {"by_the_defects": 72, "in_the_pure_crystal": 28}, "4 THz": {"by_the_defects": 100, "in_the_pure_crystal": 160}}}, "lowest_resonance": "none up to 4.2 THz, below which over 90% of the pure crystal's heat is carried", "the_neighbours_of_the_empty_site": [{"to": "4 P", "distance_Å": 2.15}], "Ga's_neighbours_in_the_pure_crystal": [{"to": "4 P", "distance_Å": 2.37, "stretching_constant_eV_per_Å2": 6.4}]}, "HSE06": {"mean_conductivity_at_300_K_without_free_carriers_W_per_m_K": {"pure": 113, "1e17 per cm³": 112, "1e18 per cm³": 107, "1e19 per cm³": 77.9, "1e20 per cm³": 33.5, "1e21 per cm³": 12.4}, "defects_per_cm3_that_lower_it_by": {"a tenth": 2.1e+18, "half": 2.7e+19}, "with_1e20_defects_per_cm3": {"fall_at_300_K_percent": 70, "added_thermal_resistivity_at_300_K_m_K_per_kW": 21, "other_conductivities_W_per_m_K": {"at 200 K": {"pure": 189, "with_defects": 46.3}, "at 400 K": {"pure": 78.3, "with_defects": 27.2}, "at 600 K": {"pure": 46.7, "with_defects": 20.4}, "with boundaries that limit free paths to 20 nm, at 300 K": {"pure": 8.41, "with_defects": 5.51}, "with boundaries that limit free paths to 100 nm, at 300 K": {"pure": 23.6, "with_defects": 10.4}, "with boundaries that limit free paths to 1000 nm, at 300 K": {"pure": 63.2, "with_defects": 18.6}}, "below_which_half_of_the_heat_is_carried_by_relaxation_times_at_300_K": {"frequency_THz": {"pure": 2.1}, "free_path_nm": {"pure": 840}}, "mean_scattering_rates_of_phonons_at_300_K_per_ns": {"0.5 THz": {"by_the_defects": 0.056, "in_the_pure_crystal": 0.75}, "1 THz": {"by_the_defects": 0.97, "in_the_pure_crystal": 4.4}, "1.5 THz": {"by_the_defects": 5.8, "in_the_pure_crystal": 3.4}, "2 THz": {"by_the_defects": 24, "in_the_pure_crystal": 3.5}, "3 THz": {"by_the_defects": 75, "in_the_pure_crystal": 24}, "4 THz": {"by_the_defects": 110, "in_the_pure_crystal": 120}}}, "lowest_resonance": "none up to 4.2 THz, below which over 90% of the pure crystal's heat is carried", "the_neighbours_of_the_empty_site": [{"to": "4 P", "distance_Å": 2.16}], "Ga's_neighbours_in_the_pure_crystal": [{"to": "4 P", "distance_Å": 2.37, "stretching_constant_eV_per_Å2": 6.7}]}, "PBEsol": {"mean_conductivity_at_300_K_without_free_carriers_W_per_m_K": {"pure": 98.3, "1e17 per cm³": 97.6, "1e18 per cm³": 92.2, "1e19 per cm³": 65.9, "1e20 per cm³": 29.3, "1e21 per cm³": 11.2}, "defects_per_cm3_that_lower_it_by": {"a tenth": 1.8e+18, "half": 2.6e+19}, "with_1e20_defects_per_cm3": {"fall_at_300_K_percent": 70, "added_thermal_resistivity_at_300_K_m_K_per_kW": 24, "other_conductivities_W_per_m_K": {"at 200 K": {"pure": 168, "with_defects": 40.6}, "at 400 K": {"pure": 66.4, "with_defects": 23.6}, "at 600 K": {"pure": 38.3, "with_defects": 17.4}, "with boundaries that limit free paths to 20 nm, at 300 K": {"pure": 8.13, "with_defects": 5.23}, "with boundaries that limit free paths to 100 nm, at 300 K": {"pure": 22.0, "with_defects": 9.42}, "with boundaries that limit free paths to 1000 nm, at 300 K": {"pure": 56.3, "with_defects": 16.1}}, "below_which_half_of_the_heat_is_carried_by_relaxation_times_at_300_K": {"frequency_THz": {"pure": 2.0}, "free_path_nm": {"pure": 760}}, "mean_scattering_rates_of_phonons_at_300_K_per_ns": {"0.5 THz": {"by_the_defects": 0.083, "in_the_pure_crystal": 0.88}, "1 THz": {"by_the_defects": 1.5, "in_the_pure_crystal": 3.4}, "1.5 THz": {"by_the_defects": 9.6, "in_the_pure_crystal": 3.5}, "2 THz": {"by_the_defects": 45, "in_the_pure_crystal": 5.6}, "3 THz": {"by_the_defects": 81, "in_the_pure_crystal": 32}, "4 THz": {"by_the_defects": 110, "in_the_pure_crystal": 110}}}, "lowest_resonance": "none up to 4 THz, below which over 90% of the pure crystal's heat is carried", "the_neighbours_of_the_empty_site": [{"to": "4 P", "distance_Å": 2.1}], "Ga's_neighbours_in_the_pure_crystal": [{"to": "4 P", "distance_Å": 2.37, "stretching_constant_eV_per_Å2": 6.5}]}}, "agreement": "At 300 K, 1e20 of these defects per cm³ lower the mean conductivity by 68% in r²SCAN, 70% in HSE06 and 70% in PBEsol. So the methods agree closely on the added resistivity, whose largest value is 1.14 times the smallest. None of them has a resonance in the range that was searched.", "structure": {"host": {"cell_in_Å": {"r²SCAN": {"a": 5.467}, "HSE06": {"a": 5.463}, "PBEsol": {"a": 5.474}}, "sites_in_r²SCAN": [["Ga", "4a", 0.0, 0.0, 0.0], ["P", "4c", 0.25, 0.25, 0.25]], "starting_structure": "a measured one from the Crystallography Open Database"}, "nearby_atoms_in_r²SCAN_in_Å_from_the_empty_site_with_x_along_a_and_y_in_the_plane_of_a_and_b": [["P", 1.24, 1.24, 1.24], ["P", -1.24, -1.24, 1.24], ["P", -1.24, 1.24, -1.24], ["P", 1.24, -1.24, -1.24], ["Ga", 2.66, 2.66, 0.08], ["Ga", -2.66, -2.66, 0.08], ["Ga", -2.66, 0.08, -2.66], ["Ga", -0.08, 2.66, -2.66], ["Ga", 2.66, 0.08, 2.66], ["Ga", -0.08, -2.66, 2.66], ["Ga", 2.66, -2.66, -0.08], ["Ga", 0.08, -2.66, -2.66], ["Ga", 2.66, -0.08, -2.66], ["Ga", -2.66, 2.66, -0.08], ["Ga", -2.66, -0.08, 2.66], ["Ga", 0.08, 2.66, 2.66]]}, "notes": {"on all the methods": ["These values are for this defect alone, spread at random, with no clusters or precipitates. The higher concentrations may be far more than the crystal can dissolve.", "A charged defect comes with free carriers or with other defects that balance its charge, and their own scattering is left out, as is any heat that carriers conduct. For a shallow dopant, the free carriers can scatter more than the dopant does.", "The charge's pull on the ions is included only within the supercell. In 16 tests in r²SCAN, carrying it on to 11 Å by Coulomb's law typically raised the added resistivity by about 10% (from −4 to +21%), so it's probably a little low here, unless other charges screen that pull. The rates at the lowest frequencies typically rose by half, and at most nearly threefold, while some others fell. In 56 more tests it moved the lowest resonance by over 10% in about a tenth, and at most by a factor of two.", "Spin–orbit coupling is left out.", "In r²SCAN, the added resistivity at 1e20 per cm³ changes by 0.23% without the finest mesh of wavevectors, by relaxation times, and by 21% if the second neighbours' own force constants come from the strain alone. So the change in the bonds reaches far, and some of it probably lies beyond the atoms that were moved.", "In the small supercell, one k-point leaves a force of up to 0.15 eV/Å in r²SCAN on the structure that was relaxed with several. So the defect feels its periodic images strongly there, and the other methods' differences from r²SCAN are less sure.", "The pure crystal's own force constants and scattering rates were calculated once beforehand, in 113 core-hours, which the runs below leave out.", "VASP prints its BRMIX warning once in a charged cell's first, rough run, since that starts from neutral atoms' density. That one is harmless."], "on r²SCAN": ["Left free, it lost some of the symmetry of r²SCAN's structure in the small supercell, but gained under 1 meV by that. The single k-point lacks that symmetry too and is the likely cause, so it was relaxed again with the symmetry held, and that is the structure used."], "on PBEsol": ["Left free, it lost some of the symmetry of r²SCAN's structure in the small supercell, but gained only 1 meV by that. The single k-point lacks that symmetry too and is the likely cause, so it was relaxed again with the symmetry held, and that is the structure used."]}, "run_times": ["r²SCAN relaxation in VASP, 5 runs (63 to 215 atoms): 223 to 829 s each on 32 vCPUs (AMD EPYC, Intel Xeon).", "r²SCAN relaxation in VASP (63 atoms): 50 s on 16 vCPUs (AMD EPYC).", "r²SCAN force constants in VASP (63 atoms): 509 s on 16 vCPUs (AMD EPYC).", "the change in the force constants, and the supercell's stability, 4 runs: 1 to 2 s each on 4 vCPUs (AMD EPYC, Intel Xeon).", "r²SCAN force constants in VASP (215 atoms): 1,203 s on 32 vCPUs (AMD EPYC).", "the T-matrix, and the Boltzmann equation in phono3py, 3 runs: 245 to 544 s each on 16 vCPUs (AMD EPYC, Intel Xeon).", "the scattering's phase shifts, for any resonances, 3 runs: 91 to 95 s each on 16 vCPUs (Intel Xeon).", "HSE06 relaxation in VASP (63 atoms): 416 s on 16 vCPUs (Intel Xeon).", "HSE06 force constants in VASP (63 atoms): 760 s on 16 vCPUs (AMD EPYC).", "PBEsol relaxation in VASP, 2 runs (63 atoms): 78 to 80 s each on 16 vCPUs (AMD EPYC).", "PBEsol force constants in VASP (63 atoms): 108 s on 16 vCPUs (Intel Xeon)."]}